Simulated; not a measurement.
{"material": "amorphous B₆₀La₂₂Zr₁₈ oxide", "family": "silicate glasses and oxynitrides", "design": {"base": "B", "second": "La", "second_percent": 22, "third": "Zr", "third_percent": 18, "fourth": null, "fourth_percent": 0, "nitrogen": 0}, "nominal_atomic_percent": {"B": 23.17, "La": 8.49, "O": 61.39, "Zr": 6.95}, "method": "One cell of this glass, which learned potentials quenched from the melt and DFT then relaxed. One cell's values scatter about the glass's. Springs kept the hot anions from pairing. So fast a quench leaves more disorder than a real glass has, and the composition may really crystallise or unmix. VASP then calculated the cells in r²SCAN+rVV10 at one k-point, without spin. A cell counts as relaxed if no force is over 0.15 eV/Å. A learned potential proposes how the ions follow a strain or a field, and directions in which it slides are pinned. That can leave one cell's modulus a fifth too high. The moduli are Voigt's averages, an upper bound. Neighbours are counted within 1.32 times the cation's usual distance to its three nearest anions, and their means are over the cations. The mean bond length averages each kind of bond's median. The formation energy is from the elements' crystals and molecules, whose runs had their own cutoff and k-meshes, with no correction. The electrons' responses are plain r²SCAN's. The spectrum is of independent electrons on a finer mesh, with the empty bands raised by HSE06's shift. Tauc's line is fitted where α is 30,000 to 200,000 per cm, and no gap is given where it ends well below the cells' lowest transitions. The index is at 633 nm, from ε∞ in a finite field, with that spectrum's dispersion.", "check_against_measurements": {"summary": "Against measurements on dense films and bulk glasses of oxides and oxynitrides, this method's mean error, and its root-mean-square error in a change, were: density 1% low and 5% (45 cases); Young's modulus 18% low and 21% (29 cases); index 1% high and 3% (34 cases); dielectric constant κ 3% low and 37% (76 cases); Tauc gap 13% low and 23% (31 cases, and 1 with no value). Over amorphous materials of all sorts, they were 1% high and 2% for 50 bond lengths, and 1% high and 13% for 53 coordination numbers. No formation energy or thermal conductivity was compared.", "properties": {"density": {"bar": "met", "least_change_taken_as_resolved": "12%"}, "Young's modulus": {"bar": "missed, with an error in a change of 21% (23% among films), against a bar of 11% and 64% for predicting no change", "least_change_taken_as_resolved": "26%"}, "refractive index": {"bar": "missed, with an error in a change of 4.1% among films, against a bar of 3.5% and 19% for predicting no change", "least_change_taken_as_resolved": "7%"}, "dielectric constant κ": {"bar": "missed, with an error in a change of 37% (45% among films), against a bar of 15% and 90% for predicting no change", "least_change_taken_as_resolved": "57%"}, "Tauc gap": {"bar": "missed, with an error in a change of 23%, against a bar of 9% and 39% for predicting no change", "least_change_taken_as_resolved": "26%"}, "mean bond length": {"bar": "missed, with an error in a change of 2.7% among films, against a bar of 2% and 22% for predicting no change", "least_change_taken_as_resolved": "4%"}, "mean coordination number": {"bar": "missed, with an error in a change of 13% (15% among films), against a bar of 10% and 69% for predicting no change", "least_change_taken_as_resolved": "17%"}}}, "atoms_in_the_cell": {"B": 23, "La": 9, "O": 62, "Zr": 7}, "density_g_per_cm3": 4.092, "youngs_modulus_gpa": 77.623, "mean_coordination": 4.795, "mean_bond_length_angstrom": 1.988, "formation_energy_ev_per_atom": -3.112, "bulk_modulus_gpa": 66.229, "shear_modulus_gpa": 29.748, "failures": [], "structure_from_the_learned_potential": {"cubic_cell_side_angstrom": 10.815, "positions_angstrom": {"B": [[7.379, 1.629, 1.168], [3.862, 10.685, 1.218], [9.933, 5.664, 0.811], [10.461, 5.067, 5.681], [4.193, 5.949, 8.11], [9.134, 2.334, 8.558], [4.548, 9.491, 7.17], [0.754, 2.902, 8.431], [9.583, 8.264, 4.603], [7.318, 1.472, 4.363], [2.305, 10.749, 5.024], [2.078, 4.625, 1.456], [7.338, 8.321, 3.685], [5.463, 5.266, 4.458], [0.795, 4.38, 3.532], [7.612, 4.171, 9.491], [7.766, 1.151, 6.696], [9.624, 8.027, 0.802], [6.126, 3.546, 0.484], [8.856, 7.641, 6.95], [9.357, 10.803, 9.144], [4.878, 8.666, 0.408], [2.08, 10.378, 10.588]], "La": [[10.773, 2.25, 1.006], [7.035, 7.393, 9.244], [5.676, 0.414, 9.223], [10.356, 1.989, 4.903], [8.152, 4.672, 3.534], [0.92, 8.809, 7.601], [2.477, 4.99, 6.002], [3.919, 2.731, 3.378], [4.915, 10.04, 3.857]], "O": [[2.593, 5.372, 0.416], [10.421, 9.071, 3.998], [8.605, 1.058, 1.381], [3.486, 4.961, 8.723], [1.877, 9.312, 9.758], [7.958, 0.676, 5.378], [0.293, 0.934, 2.987], [1.183, 0.15, 0.587], [7.529, 7.611, 6.813], [9.774, 8.029, 5.974], [8.293, 5.272, 9.086], [9.68, 1.317, 9.459], [9.433, 7.389, 8.178], [8.172, 2.385, 3.855], [9.425, 4.243, 5.584], [6.087, 9.07, 10.741], [8.165, 10.289, 9.639], [1.395, 2.819, 9.624], [0.204, 5.501, 6.886], [2.264, 3.258, 1.301], [4.333, 8.972, 5.92], [3.876, 10.587, 7.639], [9.913, 9.273, 1.285], [2.261, 9.822, 4.037], [8.898, 1.754, 7.227], [3.712, 0.71, 2.214], [5.572, 4.437, 3.394], [3.552, 6.821, 7.257], [4.01, 2.182, 8.789], [10.239, 3.369, 8.42], [0.41, 5.452, 4.583], [4.437, 9.43, 1.51], [8.869, 5.495, 1.556], [6.038, 1.288, 3.987], [5.56, 6.013, 8.028], [7.16, 2.986, 1.234], [8.502, 7.627, 3.997], [6.549, 5.551, 5.248], [3.409, 0.801, 5.001], [5.502, 8.889, 7.941], [10.191, 10.087, 8.384], [8.349, 7.906, 0.359], [1.489, 5.187, 2.516], [7.931, 2.899, 9.16], [6.415, 0.738, 0.766], [10.524, 6.986, 0.687], [1.722, 3.476, 4.248], [1.853, 8.437, 1.589], [6.186, 8.043, 4.326], [1.467, 0.135, 6.091], [7.295, 9.337, 2.768], [4.321, 5.967, 4.832], [10.478, 3.646, 3.043], [3.45, 0.016, 10.707], [1.388, 2.721, 7.235], [6.487, 4.405, 10.288], [10.511, 4.749, 10.779], [6.592, 1.018, 7.296], [3.903, 3.163, 5.948], [1.069, 6.836, 9.124], [4.17, 7.678, 10.673], [4.837, 3.232, 0.685]], "Zr": [[7.863, 9.933, 0.9], [0.78, 9.865, 2.552], [5.523, 7.185, 6.187], [10.336, 5.577, 8.821], [3.299, 3.525, 10.125], [3.172, 1.663, 6.939], [2.109, 7.391, 0.01]]}}, "structure_relaxed_by_dft": {"cubic_cell_side_angstrom": 10.829, "positions_angstrom": {"B": [[7.403, 1.638, 1.177], [3.866, 10.677, 1.223], [9.987, 5.674, 0.836], [10.482, 5.097, 5.71], [4.173, 5.987, 8.125], [9.131, 2.356, 8.57], [4.565, 9.514, 7.198], [0.734, 2.91, 8.432], [9.591, 8.231, 4.584], [7.346, 1.442, 4.372], [2.321, 10.74, 5.028], [2.069, 4.653, 1.45], [7.339, 8.308, 3.672], [5.478, 5.244, 4.49], [0.796, 4.392, 3.54], [7.606, 4.189, 9.514], [7.775, 1.14, 6.715], [9.653, 8.042, 0.789], [6.126, 3.549, 0.497], [8.851, 7.666, 6.944], [9.37, 0.003, 9.13], [4.893, 8.674, 0.401], [2.071, 10.393, 10.592]], "La": [[10.79, 2.248, 1.013], [7.043, 7.435, 9.245], [5.672, 0.426, 9.242], [10.378, 1.984, 4.945], [8.173, 4.665, 3.563], [0.905, 8.817, 7.611], [2.481, 4.975, 6.034], [3.924, 2.72, 3.378], [4.93, 10.039, 3.843]], "O": [[2.61, 5.404, 0.422], [10.447, 9.007, 3.96], [8.63, 1.062, 1.39], [3.471, 4.975, 8.716], [1.855, 9.342, 9.744], [7.979, 0.65, 5.401], [0.294, 0.912, 3.017], [1.175, 0.168, 0.572], [7.518, 7.667, 6.807], [9.777, 8.024, 5.962], [8.297, 5.296, 9.129], [9.692, 1.338, 9.468], [9.421, 7.398, 8.174], [8.199, 2.374, 3.889], [9.436, 4.279, 5.623], [6.113, 9.078, 10.762], [8.195, 10.299, 9.651], [1.39, 2.842, 9.622], [0.215, 5.541, 6.915], [2.268, 3.285, 1.295], [4.409, 9.011, 5.926], [3.859, 10.596, 7.651], [9.941, 9.294, 1.263], [2.277, 9.798, 4.053], [8.897, 1.777, 7.236], [3.696, 0.694, 2.216], [5.588, 4.408, 3.429], [3.528, 6.861, 7.266], [3.997, 2.185, 8.804], [10.236, 3.4, 8.429], [0.425, 5.455, 4.606], [4.459, 9.432, 1.511], [8.951, 5.521, 1.627], [6.069, 1.251, 3.978], [5.546, 6.053, 8.048], [7.179, 2.998, 1.24], [8.496, 7.599, 3.997], [6.57, 5.56, 5.266], [3.424, 0.785, 5.004], [5.494, 8.918, 8.001], [10.185, 10.146, 8.316], [8.371, 7.909, 0.357], [1.438, 5.208, 2.494], [7.93, 2.916, 9.18], [6.439, 0.746, 0.76], [10.566, 7.005, 0.665], [1.761, 3.509, 4.237], [1.887, 8.496, 1.541], [6.171, 8.017, 4.285], [1.473, 0.124, 6.091], [7.325, 9.351, 2.778], [4.327, 5.935, 4.875], [10.491, 3.631, 3.083], [3.452, 10.814, 10.723], [1.356, 2.705, 7.227], [6.477, 4.415, 10.308], [10.535, 4.75, 10.802], [6.599, 1.008, 7.314], [3.889, 3.151, 5.973], [1.06, 6.865, 9.124], [4.181, 7.692, 10.663], [4.836, 3.223, 0.697]], "Zr": [[7.879, 9.945, 0.899], [0.787, 9.868, 2.556], [5.531, 7.194, 6.186], [10.334, 5.596, 8.843], [3.299, 3.533, 10.132], [3.158, 1.646, 6.947], [2.117, 7.406, 10.813]]}}, "run_times": ["melt and quench on the learned potential PET-MAD-S 1.6 (with VASP's single points, to correct its pressure), 6 runs (101 atoms): 7,396 to 8,033 s each on 4 vCPUs (AMD EPYC).", "r²SCAN+rVV10 relaxation in VASP, 6 runs (101 atoms): 438 to 776 s each on 16 vCPUs (AMD EPYC).", "r²SCAN response to a field in VASP, 4 runs (101 atoms): 2,348 to 2,740 s each on 16 vCPUs (AMD EPYC, Intel Xeon).", "r²SCAN+rVV10 force constants in VASP, 4 runs (101 atoms): 512 to 1,416 s each on 16 vCPUs (AMD EPYC, Intel Xeon).", "r²SCAN+rVV10 elastic constants in VASP, 6 runs (101 atoms): 1,147 to 2,129 s each on 16 vCPUs (AMD EPYC).", "HSE06 levels in VASP, 4 runs (101 atoms): 261 to 343 s each on 16 vCPUs (AMD EPYC).", "r²SCAN optical spectrum in VASP, 4 runs (101 atoms): 812 to 1,924 s each on 16 vCPUs (AMD EPYC, Intel Xeon)."]}